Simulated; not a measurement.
{"formula": "BaCaAu4In2", "space_group": "R-3m", "property": "Mössbauer parameters", "of": {"nucleus": "197Au"}, "method": {"name": "r²SCAN", "program": "dft", "known_error": "Those of linear gold(I) were 11 to 38% too small, and those of square-planar gold(III) up to 1.9 mm/s off, most of all where the measured one is near zero."}, "notes": ["Spin–orbit coupling is left out, which can move the gradients at and beside Au and In. In our tests it moved some heavy elements' by next to nothing, and Bi's in Bi₂Se₃ by over half.", "The line was fitted to shifts from −1.47 to +2.45 mm/s, so one outside that range may be further off."], "values": {"sites": {"Au1": {"isomer_shift_mm_per_s": null, "quadrupole_splitting_mm_per_s": 1.69, "Vzz_1e21_V_per_m2": 16.0, "asymmetry": 0, "Vzz_axis": "along c"}, "Au2": {"isomer_shift_mm_per_s": null, "quadrupole_splitting_mm_per_s": 2.41, "Vzz_1e21_V_per_m2": 22.7, "asymmetry": 0, "Vzz_axis": "along c (towards a neighbouring Ca)"}}}, "structure": {"cell": {"a": 4.777, "c": 30.369}, "sites": [["Ba", "3a", 0, 0, 0], ["Ca", "3b", 0, 0, 0.5], ["Au", "6c", 0, 0, 0.1155], ["Au", "6c", 0, 0, 0.4011], ["In", "6c", 0, 0, 0.2394]], "relaxed_in": "r²SCAN", "starting_structure": "a calculated one from the Alexandria database"}, "ground_state": {"method": "r²SCAN", "program": "dft", "energy_above_hull_meV_per_atom": 75, "magnetic_order": "none"}, "notes_on_the_results": {"notes": ["The parameters are for atoms at rest. Velocities are for the γ ray of 77.3 keV. The splitting has the sign of eQVzz, for the ground level's tabulated quadrupole moment Q of +547 mb (Stone, IAEA, INDC(NDS)-0833, 2021). A site's number counts its element's sites in the structure's order.", "At Au1 the isomer shift comes out as +4.25 mm/s.", "At Au2 the isomer shift comes out as +4.80 mm/s.", "By Löwdin's projections in the DFT code, Au1's d orbitals hold 9.70 electrons, and dxy + dx²−y² − (dxz + dyz)/2 − dz² is −0.05, with z along the axis of Vzz; Au2's d orbitals hold 9.69 electrons, and dxy + dx²−y² − (dxz + dyz)/2 − dz² is −0.02, with z along the axis of Vzz. These counts move charge from anions to cations, so they compare only between sites with like neighbours, and to about 0.03 electron. A positive imbalance makes Vzz more positive, but uneven p orbitals, which aren't counted, often outweigh it.", "The isomer shift is against a source in Pt, from the density at the nucleus by a straight line that is fitted to the measured shifts of 12 sites. It misses those by nearly a fifth of their range, so the shift isn't given as a value."]}, "run_times": {"this_property": ["r²SCAN single point with electric field gradients (8 atoms, 2,646 k-points): 70 s on 4 vCPUs (Intel Xeon).", "r²SCAN single point with electric field gradients on a coarser k-mesh as a check (8 atoms, 1,323 k-points): 35 s on 4 vCPUs (Intel Xeon).", "r²SCAN single point (8 atoms, 512 k-points): 26 s on 4 vCPUs (AMD EPYC).", "Together these used 8.7 vCPU-minutes."]}}